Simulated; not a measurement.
{"formula": "Ba2YbTaO6", "space_group": "Fm-3m", "property": "relaxed structure and ground state", "method": {"name": "r²SCAN+rVV10", "program": "dft", "spin_orbit_shift_from": {"band gap": "r²SCAN+rVV10+SOC", "formation energy": "r²SCAN+rVV10+SOC"}, "in_general": "The crystal is relaxed with density functional theory in a plane-wave PAW code, using r²SCAN+rVV10, with spin. That is r²SCAN, a meta-GGA functional, with the nonlocal rVV10 term for dispersion forces. DFT starts from a learned potential's guess (PET-MAD or PET-OMat) where that lies near the starting structure, and from the starting structure too where the guess goes far. A few collinear magnetic orders are tried wherever a moment survives, and the relaxation keeps the starting symmetry unless such an order lowers it. All this is at 0 K, for perfectly ordered crystals, without zero-point energy, spin–orbit coupling or a Hubbard U.", "caveats": ["r²SCAN binds trivalent Yb too weakly, by about 0.6 eV for each Yb atom beyond its usual error, and divalent YbCl₂ by 0.4, in our tests against measurement. It also puts Yb's filled 4f levels too high, which narrows the gap of a compound of divalent Yb or closes it."]}, "notes": ["r²SCAN binds trivalent Yb too weakly, by about 0.6 eV for each Yb atom beyond its usual error, and divalent YbCl₂ by 0.4, in our tests against measurement. It also puts Yb's filled 4f levels too high, which narrows the gap of a compound of divalent Yb or closes it."], "caution": "Some of these results are doubtful; see the notes after them.", "structure": {"cell": {"a": 8.372}, "sites": [["Ba", "8c", 0.25, 0.25, 0.25], ["Yb", "4a", 0, 0, 0], ["Ta", "4b", 0.5, 0.5, 0.5], ["O", "24e", 0.2623, 0, 0]], "relaxed_in": "r²SCAN+rVV10", "starting_structure": "a measured one from the Crystallography Open Database", "before_relaxation": {"space_group": "Fm-3m", "cell": {"a": 8.39}, "sites": [["Ba", "8c", 0.25, 0.25, 0.25], ["Yb", "4a", 0, 0, 0], ["Ta", "4b", 0.5, 0.5, 0.5], ["O", "24e", 0.263, 0, 0]]}}, "values": {"volume_Å3_per_atom": 14.67, "density_g_per_cm3": 8.2, "formation_energy_eV_per_atom": -3.458, "cohesive_energy_eV_per_atom": 6.67, "band_gap_eV": 0.9, "least_direct_gap_eV": 1.07, "formation_energy_with_spin_orbit_eV_per_atom": -3.468, "band_gap_with_spin_orbit_eV": 0.68, "magnetic_order": "ferromagnetic", "net_spin_moment_μB_per_formula_unit": 1.0, "largest_atomic_spin_moment_μB": 0.94}, "measured": ["Measured at an unlisted temperature: a = 8.390 Å (Taira and Hinatsu, Journal of Solid State Chemistry 150, 31, 2000; COD 1522005). The relaxed volume is 0.6% smaller. In the measured cell, the relaxed fractional coordinates put every atom within 0.01 Å of its measured place."], "notes_on_the_results": {"notes": ["Relaxed Ba₂YbTaO₆: space group Fm-3m, 10 atoms in the primitive cell, 14.67 Å³ per atom, 8.20 g/cm³", "Neighbours: Ba has 12 O at 2.96 Å [BaO₁₂ cuboctahedron]. Yb has 6 O at 2.20 Å [YbO₆ octahedron]. Ta has 6 O at 1.99 Å [TaO₆ octahedron]. O has 1 Ta at 1.99 Å, 1 Yb at 2.20 Å and 4 Ba at 2.96 Å. The shortest Ba–Yb distance is 3.63 Å and Ba–Ta 3.63 Å.", "Formation energy: −3.458 eV per atom, from bcc Ba (space group Im-3m), fcc Yb (space group Fm-3m), bcc Ta (space group Im-3m) and O₂ molecules.", "Magnetism: undecided, since the lowest states are too close to rank with confidence. One has opposed spins and no net moment, and the results here are for another, which is ferromagnetic, with a net moment of 1.00 μB per formula unit (μ₀M = 0.079 T). The moments within atomic spheres, whose radii are about 0.4 of each atom's shortest bond and so grow with it, are Yb 0.94 μB.", "This is the lowest state found from 11 collinear starts. On one structure close to the final one, rougher runs with fewer k-points give the states these energies in meV per Yb, by the share of Yb–Yb pairs that are opposed: parallel, 0; half at 5.92 Å, +0.1; 2/3 at 5.92 Å, +0.3. With each relaxed and with the full k-points, the best other state lies within 0.1 meV per Yb of it. In the rougher runs, an opposed order at +0.1 meV per Yb has a gap in r²SCAN+rVV10 that is 0.13 eV wider than parallel spins'.", "The starting symmetry leaves electrons in a partly filled degenerate level, so strains that split it were tried too, and led to this state.", "Parallel spins gain 437 meV per Yb on leaving the crystal's symmetry, under which the electrons share a degenerate level's orbitals equally. That comes from filling some of those orbitals rather than others, together with the distortion, and mostly from the filling if the atoms hardly move.", "Spin–orbit coupling, which is left out here, splits an f shell's levels by itself, so the real crystal may have no such gain and no such distortion.", "That distortion strains the crystal by up to 0.2%, which is averaged out in the structure above.", "Band gap (r²SCAN+rVV10): 0.90 eV, indirect, from Γ to L. Both edges belong to the minority spin. The least direct gap within one spin is 1.07 eV, at a point near k = (0.3, 0.07, 0.07). Here k is in the reciprocal axes of the conventional cell.", "Band gap in r²SCAN+rVV10, with spin–orbit coupling: 0.68 eV, against 0.90 eV without it.", "Spin moments in μB with the coupling (and without it, on the same k-mesh), started from the ground state's own along c: Yb 0.86 (0.94), net 0.91 (1.00) per formula unit. Orbital moments aren't counted.", "In r²SCAN+rVV10 the coupling lowers the formation energy by 0.010 eV per atom, to −3.468."]}, "run_times": {"this_calculation": ["r²SCAN+rVV10 single point, 13 runs: from 7 s (10 atoms, 5×5×5 k-mesh, light settings) to 83 s (20 atoms, 64 k-points, spin-polarised, light settings) on 4 vCPUs (Intel Xeon), summing to 9.8 min.", "r²SCAN+rVV10 single point, 7 runs (spin-polarised): from 21 s (10 atoms, 7×7×7 k-mesh) to 97 s (20 atoms, 294 k-points) on 16 vCPUs, summing to 5.9 min.", "r²SCAN+rVV10 relaxation, 3 runs (spin-polarised): from 36 s (10 atoms, 7×7×7 k-mesh, 6 steps) to 1.7 min (20 atoms, 150 k-points, 6 steps) on 16 vCPUs, summing to 3.3 min.", "r²SCAN+rVV10 single point with band energies, 2 runs (10 atoms, 7×7×7 k-mesh, spin-polarised): 19 s (bands at 102 k-points) and 20 s (bands at 48 k-points) on 16 vCPUs (AMD EPYC).", "r²SCAN+rVV10+SOC single point with band energies, 2 runs (10 atoms, 108 k-points): 2.1 min (bands at 12 k-points) and 3.1 min (with a search for the band edges over many further k-points) on 16 vCPUs (AMD EPYC).", "Together these used 4.7 vCPU-hours."]}}